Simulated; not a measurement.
{"formula": "Ag2BeSiSe4", "space_group": "I-4", "property": "self-trapping of a carrier as a small polaron", "of": {"carrier": "hole"}, "method": {"name": "r²SCAN supercell at one k-point, searched from several distortions in PBEsol, with the carrier's self-interaction avoided by taking its energy from an orbital of the distorted, neutral cell and its forces from a run with a twentieth of it", "program": "VASP 6.6.1, with our DFT code for the permittivities", "known_error": "In 34 cases in oxides and halides, of which only three were free holes, it agreed with measurement on whether a carrier traps itself."}, "notes": ["A starting distortion around a single atom was calculated for Se and Ag, and for no other element.", "Only a few of the crystal's bonds and sites were distorted, so a trap elsewhere isn't ruled out.", "The remaining notes are on the crystal's structure and ground state.", "r²SCAN puts Cu's and Ag's filled d levels too high, so such a compound's gap is typically 0.6 to 1.1 eV too narrow, and can close."], "structure": {"cell": {"a": 5.907, "c": 10.243}, "sites": [["Ag", "2a", 0, 0, 0], ["Ag", "2c", 0, 0.5, 0.25], ["Be", "2b", 0, 0, 0.5], ["Si", "2d", 0, 0.5, 0.75], ["Se", "8g", 0.1946, 0.2484, 0.6219]], "relaxed_in": "r²SCAN", "starting_structure": "a calculated one from the Alexandria database"}, "values": {"trapping_energy_eV": 0.0}, "ground_state": {"method": "r²SCAN", "program": "our DFT code", "energy_above_hull_meV_per_atom": 17, "magnetic_order": "none"}, "notes_on_the_results": {"notes": ["The supercell has 48 atoms, and its images lie 10.7 Å apart. In that cell, at one mean-value k-point, away from Γ, VASP relaxed five starting distortions with PBEsol, in which none bound the hole, and then the likeliest of them with r²SCAN. In r²SCAN, at that k-point, the undistorted cell's highest filled orbital is 59% on Se and 41% on Ag, counting only what lies within spheres about the atoms.", "No self-trapped hole was found. From the likeliest starting structure it spread too far to count as localised in both functionals, even when the forces that it exerts on the atoms were artificially increased. So the trapping energy is given as 0. A large polaron, wider than the cell, isn't ruled out."]}, "run_times": {"this_property": ["Our DFT code, r²SCAN single point (8 atoms, 4×4×4 k-mesh): 11 s on 4 vCPUs (AMD EPYC).", "Our DFT code, r²SCAN DFPT Γ-point phonons, permittivity and Born charges with their ground state (8 atoms, 5×5×5 k-mesh, further k-points of its own for the field's response): 58 s on 16 vCPUs (AMD EPYC).", "pydefect, finite-size charge corrections: 3 s on 4 vCPUs (AMD EPYC)."]}}